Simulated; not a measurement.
{"material": "amorphous SiO₂/largely crystalline HfO₂ with an oxide layer of 75% Mg and 25% Zr", "family": "dipole layers between amorphous silica and largely crystalline hafnia", "design": {"dopant": "Zr", "codopant": "Mg", "share": 75}, "added_cations_1e14_per_cm2": {"Mg": 5.44, "Zr": 1.81}, "method": "Learned potentials made this structure. NEP89 quenched the two films, and PET-MAD relaxed them, and then, with every mass set to 25 u, melted the middle of the stack at 5000 K, held it at 3200 K for 4.5 ps, cooled it to 1400 K in 9 ps and then to 100 K, and relaxed it. r²SCAN at 500 eV (PAW, Γ point, dipole correction) then relaxed it for up to 12 steps, towards 0.12 eV/Å. Atoms tagged 0 stayed where the potentials put them, and those tagged 2 moved as one body. The undoped stacks' and crystalline oxides' values were calculated beforehand in the DFT code, with the same PAW files. A threshold shift is the vacuum step of a blank, which is the same stack with a layer of HfO₂, less this stack's.", "check_against_measurements": "This method missed its check: for six elements, differences between mean shifts were 0.32 V off, where 0.25 was allowed and predicting no change gives 0.44. That supports a large change's direction, and not its size. The other quantities are unchecked. No measured shift was compared for Zr.", "limits": "There is no silicon channel, gate metal or fixed charge, and the layer was put at the interface by hand. The potentials have no explicit long-range electrostatics. PET-MAD's energies favour large dipoles more than r²SCAN's do, so it probably exaggerates differences between layers. The slab's free faces can set its gap. The melt's height is fixed by an assumed volume for each oxide, which the added thickness mostly repeats.", "note": "This is one small glass. Its step scatters from glass to glass by 0.6 to 1.2 V, depending on the layer, so only the mean of many is a prediction. A state's shares are as the DFT code divides it among the atoms, and another division would give other shares.", "zero_of_the_shifts": "The blank only adds HfO₂ to HfO₂, which should shift nothing, yet its vacuum step lies 0.26 ± 0.05 V from that of the stack with no layer, for an unknown cause. So the zero of these shifts is unsure by about that much, and those from the blank were mostly more negative than the measured ones. This layer's mean shift is negative from the blank and positive from the stack with no layer, so the calculation doesn't show which way it moves a threshold.", "threshold_shift_of_all_cells_V": {"mean": -0.155, "standard_error": 0.074, "cells": 128, "mean_from_the_stack_with_no_layer": 0.11}, "r2SCAN": {"vacuum_step_hafnia_less_silica_eV": -1.546, "slab_gap_eV": 4.079, "highest_filled_state_shares": {"O": 0.94, "Si": 0.01, "Hf": 0.04, "Mg": 0.02, "Zr": 0.0}, "lowest_empty_state_shares": {"O": 0.42, "Si": 0.0, "Hf": 0.57, "Mg": 0.0, "Zr": 0.0}, "threshold_shift_V": 0.123, "largest_force_left_eV_per_angstrom": 0.082, "dopants": {"Mg": {"effective_coordination_number": 4.03, "oxygen_bond_angstrom": 2.012, "share_of_its_oxygens_on_Si": 0.62, "share_of_its_oxygens_on_Hf": 0.52}, "Zr": {"effective_coordination_number": 6.0, "oxygen_bond_angstrom": 2.158, "share_of_its_oxygens_on_Si": 0.83, "share_of_its_oxygens_on_Hf": 0.33}}, "Si_O_Si_bridges": 38, "oxygens_on_one_Si": 20, "O_O_bonds": 0}, "structure_from_the_learned_potentials": {"cell_angstrom": [10.5, 10.5, 28.0], "elements": "O O Si O O O O O O Si Si O Si Si Si O O O Si O O O Si O O O Si Si O O Si O O O Si O Si O O Si O O O O O Si O Si O Si Si O O Si Si Si O O O O O Si O O O O Si Si O O O O Hf Hf O Hf O O Hf O Hf O O Hf Hf O Hf O Hf O O O O O O Hf O O O O O Hf O Hf O O Hf Hf O O Hf O O O O O O O O O Hf O O O O Hf O O Hf Hf Hf O O Hf O Hf Hf O O O O O Hf O Mg Mg O O O O Zr O Mg Mg O O O Zr O Mg O Mg", "tags": "100001000111110101000100000111101001000111011101100111001001000100101010111212121111222121222211111122111121212122212122121122121111222222221122111111111111111111", "positions_angstrom": [[5.263, 4.239, 10.08], [2.27, 1.735, 8.322], [4.449, 5.534, 6.124], [8.019, 7.15, 5.132], [8.524, 3.012, 6.356], [1.426, 4.011, 9.852], [5.318, 6.712, 5.384], [0.569, 9.319, 8.572], [6.514, 10.289, 7.622], [2.667, 0.698, 9.596], [3.981, 6.914, 14.954], [5.874, 8.685, 9.71], [8.726, 2.459, 12.064], [1.252, 9.921, 12.023], [6.81, 8.898, 8.44], [2.684, 3.442, 18.219], [5.598, 1.404, 5.759], [8.35, 9.011, 9.071], [6.651, 0.181, 6.024], [6.735, 7.722, 7.33], [9.37, 0.597, 7.776], [2.638, 7.704, 14.451], [8.494, 4.187, 7.469], [1.124, 5.967, 8.247], [9.398, 8.479, 6.823], [2.342, 7.92, 7.101], [1.857, 1.486, 6.734], [10.3, 3.854, 9.94], [3.865, 1.214, 10.564], [0.009, 9.359, 15.615], [7.411, 1.134, 15.955], [7.057, 4.287, 8.169], [2.55, 2.521, 15.3], [2.818, 5.676, 6.03], [5.484, 4.293, 8.514], [8.887, 3.468, 13.328], [4.62, 2.615, 6.257], [8.17, 0.663, 5.587], [8.886, 5.684, 7.053], [6.169, 8.977, 11.283], [9.807, 4.899, 15.302], [5.096, 8.167, 14.907], [1.88, 10.378, 6.502], [7.824, 8.434, 14.464], [9.975, 2.759, 11.054], [1.333, 5.657, 9.831], [4.791, 5.529, 7.72], [8.813, 4.934, 14.023], [5.256, 2.733, 12.203], [1.972, 9.331, 7.736], [1.638, 6.504, 6.781], [7.555, 8.23, 11.764], [10.401, 8.913, 12.029], [6.132, 3.847, 11.396], [9.27, 1.555, 6.452], [6.573, 7.714, 5.71], [10.169, 5.547, 10.354], [0.367, 1.914, 6.175], [4.869, 4.063, 5.525], [4.275, 0.788, 13.369], [4.868, 2.918, 7.858], [9.285, 6.987, 6.17], [3.149, 9.836, 8.728], [6.473, 5.276, 12.025], [9.59, 3.572, 8.497], [6.321, 9.27, 5.237], [4.826, 1.186, 11.886], [9.541, 9.507, 8.079], [1.448, 0.342, 10.656], [3.066, 2.214, 5.937], [2.236, 6.529, 10.747], [0.346, 6.641, 5.779], [4.573, 2.746, 18.906], [8.375, 2.642, 18.929], [10.185, 8.824, 18.642], [3.009, 0.693, 21.331], [6.473, 2.138, 19.345], [8.258, 9.785, 20.852], [4.834, 6.587, 18.214], [6.507, 7.38, 22.866], [6.754, 8.437, 16.177], [7.29, 5.235, 14.613], [7.92, 4.111, 17.576], [3.692, 10.126, 17.593], [10.008, 5.94, 21.342], [3.004, 4.566, 22.816], [8.262, 3.276, 22.439], [3.558, 6.212, 16.368], [4.76, 8.528, 22.436], [4.656, 3.832, 15.493], [1.26, 7.057, 21.05], [4.757, 1.811, 21.045], [4.759, 7.059, 21.047], [3.006, 9.817, 22.799], [7.86, 9.283, 17.692], [8.38, 7.734, 18.912], [8.671, 0.92, 12.56], [2.19, 8.804, 17.667], [8.175, 1.353, 17.408], [9.947, 6.301, 19.258], [10.007, 7.379, 22.865], [3.008, 5.94, 21.342], [6.585, 6.684, 19.263], [1.219, 2.192, 18.718], [7.494, 2.996, 11.12], [6.693, 2.469, 15.449], [6.508, 5.943, 21.339], [4.399, 1.85, 15.222], [10.012, 2.126, 22.859], [5.172, 4.484, 18.057], [8.258, 8.53, 22.437], [6.08, 6.483, 16.556], [8.263, 4.535, 20.859], [1.262, 1.81, 21.04], [1.254, 9.782, 20.852], [5.009, 8.629, 17.719], [6.511, 9.822, 22.808], [3.02, 6.45, 19.216], [4.764, 9.783, 20.853], [10.013, 4.569, 22.816], [9.735, 10.304, 17.304], [3.008, 2.123, 22.866], [4.624, 1.556, 17.289], [2.635, 9.155, 12.261], [4.754, 4.533, 20.86], [4.758, 3.276, 22.44], [8.8, 0.605, 15.278], [6.509, 4.569, 22.81], [1.257, 7.437, 18.812], [6.361, 4.456, 16.263], [9.708, 5.281, 17.253], [3.024, 0.954, 19.194], [8.257, 7.059, 21.048], [10.01, 0.691, 21.332], [6.508, 2.129, 22.861], [1.259, 8.526, 22.437], [6.508, 0.694, 21.334], [3.011, 7.377, 22.868], [10.008, 9.82, 22.807], [8.26, 1.81, 21.046], [0.9, 6.452, 17.111], [3.258, 10.44, 15.661], [1.261, 3.275, 22.438], [1.259, 4.531, 20.857], [1.394, 7.988, 15.914], [1.467, 0.881, 15.209], [10.275, 3.587, 18.394], [5.132, 8.114, 12.19], [8.509, 6.88, 17.137], [9.895, 1.115, 19.246], [6.584, 6.833, 13.233], [6.28, 10.479, 15.821], [2.957, 4.233, 16.375], [3.739, 9.452, 13.927], [0.884, 1.051, 17.127], [0.814, 0.256, 13.401], [4.525, 6.078, 13.681], [9.328, 9.863, 13.718], [5.998, 0.075, 11.557], [9.374, 7.252, 11.477], [8.883, 6.195, 13.015], [3.285, 7.278, 12.154]]}, "structure_after_r2SCAN": {"cell_angstrom": [10.5, 10.5, 28.0], "elements": "O O Si O O O O O O Si Si O Si Si Si O O O Si O O O Si O O O Si Si O O Si O O O Si O Si O O Si O O O O O Si O Si O Si Si O O Si Si Si O O O O O Si O O O O Si Si O O O O Hf Hf O Hf O O Hf O Hf O O Hf Hf O Hf O Hf O O O O O O Hf O O O O O Hf O Hf O O Hf Hf O O Hf O O O O O O O O O Hf O O O O Hf O O Hf Hf Hf O O Hf O Hf Hf O O O O O Hf O Mg Mg O O O O Zr O Mg Mg O O O Zr O Mg O Mg", "tags": "100001000111110101000100000111101001000111011101100111001001000100101010111212121111222121222211111122111121212122212122121122121111222222221122111111111111111111", "positions_angstrom": [[5.2, 4.253, 10.064], [2.27, 1.735, 8.322], [4.449, 5.534, 6.124], [8.019, 7.15, 5.132], [8.524, 3.012, 6.356], [1.409, 4.023, 9.873], [5.318, 6.712, 5.384], [0.569, 9.319, 8.572], [6.514, 10.289, 7.622], [2.634, 0.705, 9.572], [3.776, 7.048, 14.87], [5.838, 8.714, 9.68], [8.64, 2.491, 11.986], [1.1, 9.982, 11.908], [6.81, 8.898, 8.44], [2.329, 3.574, 17.991], [5.598, 1.404, 5.759], [8.35, 9.0, 9.068], [6.651, 0.181, 6.024], [6.735, 7.722, 7.33], [9.37, 0.597, 7.776], [2.389, 7.664, 14.203], [8.494, 4.187, 7.469], [1.124, 5.967, 8.247], [9.398, 8.479, 6.823], [2.342, 7.92, 7.101], [1.857, 1.486, 6.734], [10.284, 3.864, 9.937], [3.821, 1.263, 10.517], [-0.328, 9.394, 15.408], [7.074, 1.26, 15.739], [7.057, 4.287, 8.169], [2.265, 2.7, 15.064], [2.818, 5.676, 6.03], [5.484, 4.293, 8.514], [8.737, 3.516, 13.248], [4.62, 2.615, 6.257], [8.17, 0.663, 5.587], [8.886, 5.684, 7.053], [6.096, 9.015, 11.253], [9.716, 4.938, 15.206], [4.638, 8.46, 14.906], [1.88, 10.378, 6.502], [7.477, 8.465, 14.35], [9.943, 2.783, 11.055], [1.304, 5.665, 9.826], [4.791, 5.529, 7.72], [8.719, 4.988, 13.938], [5.235, 2.751, 12.182], [1.972, 9.331, 7.736], [1.638, 6.504, 6.781], [7.514, 8.318, 11.722], [10.28, 8.951, 11.892], [6.096, 3.849, 11.348], [9.27, 1.555, 6.452], [6.573, 7.714, 5.71], [10.13, 5.553, 10.319], [0.367, 1.914, 6.175], [4.869, 4.063, 5.525], [4.066, 0.877, 13.275], [4.868, 2.918, 7.858], [9.285, 6.987, 6.17], [3.149, 9.836, 8.728], [6.46, 5.27, 11.968], [9.59, 3.572, 8.497], [6.321, 9.27, 5.237], [4.744, 1.226, 11.846], [9.541, 9.507, 8.079], [1.351, 0.423, 10.569], [3.066, 2.214, 5.937], [2.171, 6.565, 10.742], [0.346, 6.641, 5.779], [4.23, 2.929, 18.707], [8.018, 2.768, 18.71], [9.824, 8.973, 18.434], [2.634, 0.858, 21.113], [6.115, 2.254, 19.125], [7.884, 9.95, 20.634], [4.457, 6.733, 18.036], [6.133, 7.544, 22.647], [6.375, 8.612, 16.02], [7.211, 5.32, 14.546], [7.58, 4.253, 17.389], [3.371, 10.276, 17.418], [9.634, 6.105, 21.124], [2.63, 4.731, 22.598], [7.887, 3.441, 22.22], [3.2, 6.368, 16.248], [4.385, 8.692, 22.218], [4.342, 3.989, 15.346], [0.885, 7.222, 20.832], [4.383, 1.976, 20.827], [4.384, 7.224, 20.829], [2.632, 9.982, 22.581], [7.506, 9.444, 17.51], [8.016, 7.884, 18.709], [8.55, 0.953, 12.448], [1.859, 8.963, 17.459], [7.858, 1.51, 17.168], [9.588, 6.458, 19.057], [9.632, 7.544, 22.647], [2.634, 6.105, 21.124], [6.229, 6.824, 19.054], [0.857, 2.325, 18.49], [7.438, 3.002, 10.997], [6.384, 2.612, 15.234], [6.133, 6.108, 21.121], [4.12, 2.01, 15.068], [9.638, 2.291, 22.64], [4.859, 4.64, 17.878], [7.884, 8.695, 22.219], [5.685, 6.645, 16.297], [7.889, 4.7, 20.641], [0.888, 1.975, 20.822], [0.88, 9.947, 20.634], [4.669, 8.772, 17.62], [6.136, 9.987, 22.59], [2.652, 6.602, 19.022], [4.39, 9.948, 20.635], [9.639, 4.734, 22.598], [9.384, 10.43, 17.08], [2.634, 2.288, 22.647], [4.291, 1.716, 17.123], [2.506, 9.253, 12.135], [4.38, 4.698, 20.641], [4.384, 3.441, 22.222], [8.414, 0.599, 15.082], [6.135, 4.734, 22.592], [0.903, 7.617, 18.603], [6.05, 4.624, 16.069], [9.372, 5.423, 17.114], [2.633, 1.089, 18.981], [7.883, 7.224, 20.83], [9.636, 0.856, 21.114], [6.134, 2.294, 22.643], [0.884, 8.691, 22.218], [6.134, 0.858, 21.115], [2.637, 7.542, 22.65], [9.634, 9.985, 22.589], [7.886, 1.975, 20.827], [0.549, 6.613, 16.934], [2.898, 10.626, 15.518], [0.887, 3.44, 22.22], [0.884, 4.696, 20.639], [1.122, 8.047, 15.676], [1.18, 1.108, 15.005], [9.918, 3.737, 18.25], [5.064, 8.109, 12.104], [8.133, 6.996, 16.959], [9.54, 1.244, 19.026], [6.517, 6.861, 13.133], [5.892, 10.654, 15.668], [2.589, 4.384, 16.141], [3.396, 9.611, 13.862], [0.477, 1.237, 16.868], [0.624, 0.298, 13.273], [4.519, 6.213, 13.697], [9.108, 9.847, 13.568], [5.906, 0.101, 11.566], [9.318, 7.268, 11.363], [8.832, 6.263, 12.947], [3.16, 7.377, 12.138]]}, "run_times": ["melt and quench of 2 cells with the learned potential PET-MAD, 64 runs (162 atoms): 2,016 to 4,498 s each on 4 vCPUs (AMD EPYC, Intel Xeon).", "r²SCAN relaxation, 128 runs (162 atoms): 100 to 1,011 s each on 16 vCPUs (AMD EPYC, Intel Xeon).", "HSE06 single point, 4 runs (162 atoms): 415 to 846 s each on 16 vCPUs (AMD EPYC, Intel Xeon)."]}